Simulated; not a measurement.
{"formula": "CuCr(PO4)2", "space_group": "P2_1/m", "property": "effective masses", "method": {"name": "r²SCAN+U without spin–orbit coupling or phonons, as the bare bands' conductivity masses, averaged over each edge's carriers at 300 K", "program": "The DFT code and BoltzTraP2 26.3.1"}, "notes": ["A carrier's mass is the harmonic mean over directions.", "The distance to the next band is the least at one k-point, among the states within 0.1 eV of the edge.", "The moments are held in their order, which a real crystal may have lost at 300 K. Another order, even of nearly the same energy, can halve or double a heavy mass.", "Values are capped at 50 mₑ. A heavier mass is only rough, and the interpolation's noise can make it far too light.", "These masses can depend strongly on the U, and with the same U two codes differed by a quarter in one of our tests. Real carriers in such a crystal may hop as small polarons, which are left out.", "The remaining notes are on the crystal's structure and ground state.", "r²SCAN binds monovalent Cu in oxides too weakly against divalent Cu and the metal, by about 0.1 eV for each Cu atom in our test against measurement. So it makes Cu₂O unstable against CuO and Cu, though the real one is stable.", "r²SCAN+U can choose the wrong magnetic order, or give one to a crystal that really has none."], "caution": "Some of these results are doubtful; see the notes after them.", "structure": {"cell": {"a": 4.685, "b": 5.635, "c": 9.642, "beta": 90.91}, "sites": [["Cu", "2e", 0.0656, 0.25, 0.2275], ["Cr", "2e", 0.4437, 0.25, 0.7292], ["P", "2e", 0.6113, 0.25, 0.4119], ["P", "2e", 0.881, 0.25, 0.9124], ["O", "2e", 0.197, 0.25, 0.8846], ["O", "2e", 0.2903, 0.25, 0.3916], ["O", "2e", 0.68, 0.25, 0.5664], ["O", "2e", 0.8244, 0.25, 0.0656], ["O", "4f", 0.2815, 0.5409, 0.1641], ["O", "4f", 0.2413, 0.5353, 0.6618]], "relaxed_in": "r²SCAN+U (U = 1 eV on Cr)", "starting_structure": "a calculated one from the Alexandria database"}, "values": {"electron_mass_mₑ": 7.3, "electron_masses_by_direction_mₑ": {"along b": 3.4, "along a": 8.2, "along c": "over 50"}, "electron_density_of_states_mass_mₑ": 7.9, "effective_density_of_conduction_states_at_300_K_per_cm3": 5.6e+20, "distance_to_the_next_conduction_band_of_its_spin_eV": 0.0, "hole_mass_mₑ": 2.5, "hole_masses_by_direction_mₑ": {"along b": 1.1, "along a": 4.2, "along c": "over 50"}, "hole_density_of_states_mass_mₑ": 4.4, "effective_density_of_valence_states_at_300_K_per_cm3": 2.3e+20, "distance_to_the_next_valence_band_of_its_spin_eV": 0.0}, "ground_state": {"method": "r²SCAN+U", "program": "dft", "energy_above_hull_meV_per_atom": 53, "magnetic_order": "antiferromagnetic"}, "notes_on_the_results": {"notes": ["Electrons: 3.44 mₑ along b, 8.20 along a and 23000 along c, with a harmonic mean of 7.27. Their density-of-states mass, with all bands and valleys, is 7.93 mₑ. At the edge's own wavevector, the next band of its spin lies 0.01 eV higher. Among the states within 0.1 eV of the edge, that vertical distance falls to zero.", "Holes: 1.05 mₑ along b, 4.20 along a and over 8600 along c, with a harmonic mean of 2.52. Their density-of-states mass, with all bands and valleys, is 4.36 mₑ. At the edge's own wavevector, the next band of its spin lies 0.14 eV lower. Among the states within 0.1 eV of the edge, that vertical distance falls to zero.", "The gap of these bands, 0.12 eV, is well under HSE06's, 0.65, but HSE06 can overstate the gaps of such compounds, so either may be the nearer.", "The real crystal may be a metal, without these band edges.", "The magnetic cell is twice as large as the crystal's primitive cell. That folds the bands, so the next band can be the same one, brought from another wavevector.", "The remaining notes are on the crystal's structure and ground state.", "The crystal's relaxation moved far from the starting structure.", "The crystal has moments on Cu, which has no U, and in our tests on such compounds so narrow a gap in r²SCAN+U was typically a seventh of HSE06's."], "on_the_method": {"known_error": "We have no test on magnets or on bands as narrow as its electrons', whose masses depend strongly on the functional and the U, and whose real carriers often hop as small polarons."}}, "run_times": {"this_property": ["r²SCAN+U single point with band energies, 9 runs (48 atoms, 160 k-points, spin-polarised): from 83 s (bands at 2 k-points) to 4.2 min (bands at 160 k-points) on 16 vCPUs (AMD EPYC), summing to 27 min.", "BoltzTraP2, band interpolation and Boltzmann transport (48 atoms, 14 bands, 656 irreducible k-points): 22 s on 4 vCPUs (Intel Xeon).", "Together these used 7.2 vCPU-hours."]}}